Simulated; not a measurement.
{"film": "amorphous InGaZnO₄ of low density (5.24 g/cm³)", "defect": "one H in an oxygen vacancy", "method": "Plane-wave PAW DFT in VASP 6.6.1, with the potentials In_d, Ga_d_GW, Zn, O and H, at 450 eV, in a periodic amorphous cell of about 72 metal atoms, made self-consistent at the one k-point (¼, ¼, ¼). Each run begins with a rough one in PBEsol, which in a charged cell gives a BRMIX warning, as it starts from neutral atoms. Every run is a single point at a structure that r²SCAN relaxed in our DFT code, in a cell that a learned potential had quenched. A defect's structure is a minimum from a search about one site. It needn't be the lowest there, nor its charge the stable one. The cell has one defect for about 100 O, and a uniform background cancels any charge. Its O are matched to the perfect film's by the least movement, which also names any vacant site, and a distance from the defect is from the nearest of that site and its H. r²SCAN and LAK are meta-GGAs, and HSE06 is a screened hybrid. A quadrupole coupling, as NMR sees it, is C_Q = eQV_zz/h, where V_zz is the largest principal value in size of the electric field gradient at the nucleus, with the atoms at rest and no spin. η is that tensor's asymmetry, from 0 to 1, and near 1 the sign of C_Q means little. Q is 2.85783 for ²H, −25.58 for ¹⁷O, 772 for ¹¹⁵In, 107 for ⁷¹Ga and 122 for ⁶⁷Zn, in mb (Pyykkö, Mol. Phys. 116, 1328, 2018), the last good to 8%. The cores are frozen, so their polarisation is left out. The atoms described are any H, any hydroxyl's O, the nearest metal to any H on metal and, where electrons are trapped, the nearby metal or pair of metals whose spheres gain most s electrons in r²SCAN. Beside an H, those must also match the metals that hold the electrons in our DFT code. If that leaves no O or no metal, the most changed one is added, which is that within 4 Å whose 1s level the defect moves most, up or down. In, Ga and Zn count as bonded to O within 2.65, 2.35 and 2.5 Å, and to H within 2.45, 2.2 and 2.25, and H to O within 1.3.", "film's_making": "The film is modelled by 8 cubic, periodic and stoichiometric cells of 168 atoms, with no surface and no hydrogen of their own. A learned potential cooled each from a melt, at 10 K/ps from 1,900 to 700 K, in a swollen box that it then released, which left it less dense, with wider voids. r²SCAN relaxed the cells to zero pressure, though a cube keeps a shear stress of about 1 GPa, and aged them: it put a vacancy (neutral, and +2) or a proton at each O, or a hydride beside each metal atom, relaxed, undid that and relaxed again, and kept any form that was over 0.04 eV lower with no O–O or metal–metal bond. A wider search can still find lower ones. A sputtered or ALD film isn't made so, and its structure may differ.", "known_errors": "Against PySCF's r²SCAN with all electrons in 11 small molecules, the gradients at In, Ga and Zn were on average 10 to 12% too small with the usual potentials, and 2 to 4% with semicore ones, which free the next s and p shells. With either they were about 4% too small at O, and 3% too large at H. In four cells of amorphous InGaZnO₄, semicore potentials raised In's by 10%, Ga's by 9% and Zn's by 4%. No value here is corrected for that. In five defects' cells with the usual potentials, a cutoff of 600 eV or four k-points moved an element's in r²SCAN by under 1% on average. No larger cell was tried, and no second code has repeated a film.", "lab_check": "Against seven measured couplings of Zn, Ga and O in crystalline oxides and hydroxides, r²SCAN's median miss was 20%, which misses our bar of 15%, LAK's 20% and HSE06's 18%. r²SCAN's were 20 to 26% too small at three Ga, 43% at the one Zn, and up to 17% too large at three O. With semicore potentials, which we tried afterwards, its median miss was 18%. We found none at In or H, or in a film.", "series": "Quadrupole couplings: single H atoms in oxygen vacancies in amorphous InGaZnO₄ of low density (5.24 g/cm³)", "cell": {"name": "cell 7, site 77", "atoms_with_no_defect": "In24 Ga24 Zn24 O96", "side_Å": 13.43, "film's_density_g/cm³": 5.24}, "charge": "−1", "hydrogen_is": "H on metal", "metals_about_the_vacant_site_in_the_perfect_film": "InGaZn", "atoms_within_4_Å_of_the_defect_or_described_below,_by_their_numbers_in_this_cell,_xyz_in_Å": "the vacant site: -1.31 -0.31 -1.10; H 167: 0.00 0.00 0.00; In 6: -1.95 0.94 -1.49; Ga 36: 0.06 -1.36 -0.90; Zn 50: 1.74 0.54 0.19; Zn 57: -2.30 -1.58 -2.17; O 132: 1.27 0.35 2.10; O 97: 1.50 -0.66 -1.89; O 103: -0.03 -2.49 0.57; O 119: -0.69 -2.78 -1.93; O 72: 1.37 2.19 -0.70; In 18: 0.16 -1.39 2.33; O 118: -2.17 2.27 0.09; O 94: -1.76 -0.23 2.39; O 146: -0.51 1.76 -3.12; Zn 55: 1.38 1.28 -2.55; Zn 60: -1.90 1.63 1.95; O 83: -2.61 -0.94 -3.98; O 120: 3.15 -0.72 0.65; O 157: -3.82 -2.57 -1.54; O 126: -3.32 1.88 -2.86; Zn 63: -2.14 0.97 -4.22; O 130: -0.36 2.80 2.28; In 9: -0.18 3.72 0.30; O 147: -4.91 0.37 -0.07; Zn 71: -0.81 -4.05 -0.28; In 7: 0.38 1.33 3.71", "about_this_form": ["A wider search in r²SCAN has since found a lower form at this site and charge.", "Its H is bonded as at charge +1, and metals nearby trap the two further electrons. Except in Ga-rich films with no In, such forms nearly always lie over their site's form at +1 in HSE06, even with the Fermi level at the conduction edge."], "nuclei": [{"nucleus": "²H of atom 167", "is": "an H on metal", "neighbours_(and_how_many_O_each_metal_has)": "Ga at 1.63 Å (3 O), Zn at 1.84 Å (4 O); nearest O at 2.48 and 2.50 Å", "C_Q_MHz": {"r²SCAN": 0.047, "LAK": 0.049, "HSE06": 0.048}, "η": {"r²SCAN": 0.52, "LAK": 0.5, "HSE06": 0.56}}, {"nucleus": "¹⁷O of atom 119", "is": "the most changed O within 4 Å", "neighbours_(and_how_many_O_each_metal_has)": "Ga at 1.91 Å (3 O), Zn at 1.93 Å (4 O), Zn at 2.02 Å (3 O), Zn at 2.09 Å (4 O)", "from_the_defect_Å": 2.68, "in_the_perfect_film": "Zn at 1.90 Å (4 O), Ga at 1.92 Å (4 O), Zn at 2.02 Å (4 O), Zn at 2.04 Å (4 O)", "moved_from_there_Å": 0.12, "in_the_perfect_film_in_r²SCAN": {"C_Q_MHz": -1.33, "η": 0.11}, "C_Q_MHz": {"r²SCAN": -3.02, "LAK": -2.84, "HSE06": -3.14}, "η": {"r²SCAN": 0.34, "LAK": 0.37, "HSE06": 0.32}}, {"nucleus": "⁷¹Ga of atom 36", "is": "the nearest metal to an H on metal", "neighbours": "O at 1.86, 1.89 and 1.91 Å; H at 1.63 Å; nearest metal Zn at 2.69 Å", "from_the_defect_Å": 1.63, "in_the_perfect_film": "O at 1.83, 1.83, 1.84 and 1.92 Å; nearest metal Zn at 2.71 Å", "moved_from_there_Å": 0.14, "in_the_perfect_film_in_r²SCAN": {"C_Q_MHz": 20.2, "η": 0.62}, "C_Q_MHz": {"r²SCAN": 31.0, "LAK": 30.6, "HSE06": 32.6}, "η": {"r²SCAN": 0.32, "LAK": 0.34, "HSE06": 0.32}}, {"nucleus": "¹¹⁵In of atom 6", "is": "a metal with a share of the trapped electrons", "neighbours": "O at 2.08, 2.15 and 2.33 Å; nearest metal Zn at 2.64 Å", "from_the_defect_Å": 1.46, "in_the_perfect_film": "O at 2.02, 2.05, 2.09 and 2.09 Å; nearest metal Zn at 2.84 Å", "moved_from_there_Å": 0.84, "s_electrons_gained_in_r²SCAN": 0.17, "in_the_perfect_film_in_r²SCAN": {"C_Q_MHz": 278, "η": 0.84}, "C_Q_MHz": {"r²SCAN": 371, "LAK": -378, "HSE06": -395}, "η": {"r²SCAN": 0.99, "LAK": 0.96, "HSE06": 0.99}}, {"nucleus": "⁶⁷Zn of atom 57", "is": "a metal with a share of the trapped electrons", "neighbours": "O at 1.92, 1.94 and 2.02 Å; nearest metal In at 2.64 Å", "from_the_defect_Å": 1.94, "in_the_perfect_film": "O at 1.91, 1.92, 1.98 and 2.04 Å; nearest metal Ga at 2.71 Å", "moved_from_there_Å": 0.16, "s_electrons_gained_in_r²SCAN": 0.05, "in_the_perfect_film_in_r²SCAN": {"C_Q_MHz": 21.1, "η": 0.31}, "C_Q_MHz": {"r²SCAN": 15.7, "LAK": 15.5, "HSE06": 15.6}, "η": {"r²SCAN": 0.72, "LAK": 0.7, "HSE06": 0.72}}], "other_atoms_within_4_Å": {"columns": "the atom (and its neighbours), its distance from the defect in Å, C_Q in MHz in the perfect film in r²SCAN, the same here in r²SCAN, LAK and HSE06, and η here in r²SCAN", "rows": ["Zn 50 (4 O and 1 H, was 4 O) 1.84 30.2 -25.4 -25.7 -26.5 0.90", "O 132 (In2Zn2, was In2Zn) 2.48 3.98 3.31 3.07 3.52 0.29", "O 97 (Ga2Zn2, was Ga2Zn) 2.51 5.33 4.77 4.49 4.94 0.23", "O 103 (InGaZn) 2.56 5.83 4.83 4.43 5.05 0.41", "O 72 (In2Zn2) 2.68 2.12 1.78 1.73 1.83 0.73", "In 18 (5 O) 2.72 -198 -223 -220 -237 0.76", "O 118 (In3Zn) 2.97 3.28 2.44 2.24 2.66 0.62", "O 94 (InGaZn) 2.98 5.33 5.30 4.92 5.46 0.08", "O 146 (In2Zn2) 3.00 -2.28 4.03 3.67 4.22 0.90", "Zn 55 (4 O) 3.16 -22.2 -16.7 -16.9 -17.6 0.66", "Zn 60 (4 O) 3.17 -19.1 -12.6 -12.8 -13.3 0.88", "O 83 (GaZn2) 3.22 4.37 3.97 3.60 4.12 0.76", "O 120 (GaZn2, was InGaZn) 3.29 5.14 -4.27 -3.94 -4.45 0.57", "O 157 (In2Zn) 3.41 4.43 4.83 4.48 5.08 0.28", "O 126 (In2Zn) 3.45 5.17 5.27 4.86 5.52 0.93", "Zn 63 (4 O) 3.47 29.4 20.3 20.6 20.8 0.77", "O 130 (In2GaZn) 3.63 2.70 2.74 2.56 2.89 0.32", "In 9 (6 O) 3.74 202 165 163 173 0.71", "O 147 (In2Ga) 3.81 5.73 5.37 4.89 5.67 0.66", "Zn 71 (4 O) 3.86 -19.3 -22.3 -22.6 -23.3 0.54", "In 7 (5 O) 3.96 -197 -162 -162 -174 0.82"]}, "run_times": ["r²SCAN ground state, with core levels and field gradients, in VASP, 2 runs (168 atoms): 525 to 771 s each on 16 vCPUs (AMD EPYC, Intel Xeon).", "LAK ground state, with core levels and field gradients, in VASP (168 atoms): 773 s on 16 vCPUs (Intel Xeon).", "HSE06 ground state, with core levels and field gradients, in VASP (168 atoms): 2,273 s on 16 vCPUs (AMD EPYC)."]}